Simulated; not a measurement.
{"conductor": "CoSi2 (fluorite)", "boundary": "Σ19 (331)[1-10] symmetric tilt boundary", "disorientation_deg": 26.5, "series": ["The resistance of grain boundaries in CoSi2 (fluorite): symmetric tilt about [1-10]", "The resistance of the Σ19 (331)[1-10] symmetric tilt boundary in cubic conductors"], "method": "Landauer transmission at zero bias between two semi-infinite perfect crystals, from plane-wave PAW DFT in our DFT code, in r²SCAN, PBEsol and LAK (the meta-GGA of Lebeda, Aschebrock and Kümmel), all on one structure. The junction's potential comes from a slab of 121 atoms, with about 15 Å or more of each crystal, k-points that span 38 Å or more, a Gaussian smearing of 0.1 eV and no search for lower electronic states. The program then solved that slab again with Fermi–Dirac occupations at 300 K, on k-points that it chose for an error of 1% in the resistance (133 inequivalent ones in r²SCAN, where the table of runs counts the first run's). Each crystal's potential comes from a bulk run of its own. The plane waves fade out smoothly around 510 eV in r²SCAN, 390 eV in PBEsol and 570 eV in LAK. The conductance per area, G, is averaged over the electrons' energies at 300 K, with the atoms at rest, and is summed over 662 inequivalent k-points in r²SCAN, which the program refined. With G₁ and G₂ the perfect crystals' ballistic conductances, the specific resistance is 1/G − (1/G₁ + 1/G₂)/2, a formula that takes the arriving electrons' directions to be randomised. 1 fΩ m² is 10⁻¹⁵ Ω m².", "structure_found_by": "The clean boundary is flat, ordered and at 0 K. 1,786 trials on interatomic potentials, ranked by the learned potential PET-MAD, proposed its forms, at the crystal's own composition. r²SCAN relaxed the best in a periodic bicrystal, whose boundaries are about 14 Å apart, and this is the lowest that ended soundly, or the simplest that ties with it. It was then set between two perfect crystals at r²SCAN's lattice, which were held at the offset of that bicrystal's grains, and r²SCAN relaxed the 19 Å between them again, in a slab with about 7 Å or more of each.", "tests": "On 15 ordered grain boundaries in 11 conductors, 25 Å of each crystal in the slab changed the resistance by at most 0.5%. Relaxing a region about 10 Å thicker around each of those boundaries changed its resistance by at most 2%. As a second code, SIESTA with TBtrans repeated 200 of our smaller ordered boundaries in PBEsol, on the same structures and by the same formula. Of those, 95 had a guest, and 183 were drawn at random. It gave no result on 2 more. Our DFT code's whole resistance differed from SIESTA's by a median 1.3%, and by at most 20%.", "lab_check": "We found no usable measurement of the resistance of a boundary or fault in such a compound. On elemental metals' clean boundaries this method missed its lab check, as in earlier studies, since real polycrystals resisted up to several times as much.", "results": {"r²SCAN": {"specific_resistance_fOhm_m2": 1.14, "conductance_per_fOhm_m2": 0.4205, "perfect_crystal's_ballistic_conductance_per_fOhm_m2": 0.805, "percent_of_channels_reflected": 47.8, "program's_estimate_of_the_k_sum's_error_in_the_conductance_percent": 0.6}, "PBEsol": {"specific_resistance_fOhm_m2": 1.12, "conductance_per_fOhm_m2": 0.4257, "perfect_crystal's_ballistic_conductance_per_fOhm_m2": 0.812, "percent_of_channels_reflected": 47.6, "program's_estimate_of_the_k_sum's_error_in_the_conductance_percent": 0.6}, "LAK": {"specific_resistance_fOhm_m2": 1.15, "conductance_per_fOhm_m2": 0.4171, "perfect_crystal's_ballistic_conductance_per_fOhm_m2": 0.799, "percent_of_channels_reflected": 47.8, "program's_estimate_of_the_k_sum's_error_in_the_conductance_percent": 0.6}}, "range_across_methods_as_percent_of_their_mean": 2.5, "resistivity_that_one_such_boundary_across_a_line_every_10_nm_would_add_uOhm_cm": {"r²SCAN": 11.4, "PBEsol": 11.2, "LAK": 11.5}, "copper_calculated_likewise": {"boundary": "Σ5 (210)[001] symmetric tilt boundary", "specific_resistance_fOhm_m2": {"r²SCAN": 0.142, "PBEsol": 0.14, "LAK": 0.146}, "this_boundary's_over_that": {"r²SCAN": 8.0, "PBEsol": 8.0, "LAK": 7.9}}, "the_boundary": {"about": "In r²SCAN, for the clean boundary in the periodic bicrystal. A bond joins unlike atoms within 2.88 Å. An atom is disturbed if its neighbours lie, as a root mean square, over a tenth of the shortest bond from their places in either grain.", "lattice_constants_A": [5.316, 5.316, 5.316], "energy_J_m2": 0.903, "excess_volume_A3_per_A2": 0.1, "repeat's_area_A2": 30.8, "the_boundary's_plane_is": "a mirror", "disturbed_atoms_per_nm2": 48.7, "net_bonds_missing_per_nm2": 6.5, "shortest_distances_A": {"bicrystal": {"Co–Co": 2.71, "Co–Si": 2.22, "Si–Si": 2.33}, "bulk": {"Co–Co": 3.76, "Co–Si": 2.3, "Si–Si": 2.66}}}, "its_electrons": {"method": "r²SCAN", "percent_reflected_at_0.15_eV_below_the_Fermi_level_at_it_and_0.15_eV_above": [47, 48, 49], "least_and_most_Bader_charge_e": {"between_the_crystals": {"Si": [0.42, 0.69], "Co": [-1.22, -1.04]}, "in_the_lower_crystal": {"Si": 0.58, "Co": -1.16}}}, "structure": {"repeat_in_the_plane_A": [[3.7587, 0.0, 0.0], [1.8793, 8.1918, 0.0]], "lower_crystal": {"fills_the_heights_below_A": 3.86, "vectors_A": [[-3.7587, 0.0, 0.0], [-1.8793, -8.1918, 0.0], [1.8793, 3.018, 1.2195]], "atoms_A": [["Co", 1.879, 3.88, 0.049], ["Si", 1.879, 3.018, 2.183], ["Si", 1.879, 1.293, 6.452]]}, "atoms_between_A": [["Si", 3.759, 3.45, 4.006], ["Si", 3.759, 0.862, 4.624], ["Co", 3.759, 7.764, 4.925], ["Si", 1.879, 6.472, 5.228], ["Si", 1.879, 3.885, 5.85], ["Co", 3.759, 2.588, 6.139], ["Si", 1.879, 1.289, 6.463], ["Si", 3.759, 6.908, 7.056], ["Co", 1.879, 5.627, 7.373], ["Si", 3.759, 4.327, 7.646], ["Si", 3.759, 1.72, 8.267], ["Co", 1.879, 0.408, 8.606], ["Si", 1.879, 7.313, 8.934], ["Si", 1.879, 4.77, 9.515], ["Co", 3.759, 3.48, 9.758], ["Si", 1.879, 2.184, 10.052], ["Si", 3.759, 7.741, 10.731], ["Co", 1.879, 6.432, 11.142], ["Si", 3.759, 5.177, 11.349], ["Si", 3.759, 2.661, 11.848], ["Co", 1.879, 1.357, 12.157], ["Si", 3.759, 0.107, 12.348], ["Si", 1.879, 5.725, 13.513], ["Si", 1.879, 3.134, 13.513], ["Co", 3.759, 4.385, 13.513], ["Si", 3.759, 0.107, 14.677], ["Co", 1.879, 1.357, 14.868], ["Si", 3.759, 2.661, 15.178], ["Si", 3.759, 5.177, 15.677], ["Co", 1.879, 6.432, 15.883], ["Si", 3.759, 7.741, 16.294], ["Si", 1.879, 2.184, 16.974], ["Co", 3.759, 3.48, 17.267], ["Si", 1.879, 4.77, 17.51], ["Si", 1.879, 7.313, 18.091], ["Co", 1.879, 0.408, 18.419], ["Si", 3.759, 1.72, 18.758], ["Si", 3.759, 4.327, 19.38], ["Co", 1.879, 5.627, 19.652], ["Si", 3.759, 6.908, 19.97], ["Si", 1.879, 1.289, 20.562], ["Co", 3.759, 2.588, 20.886], ["Si", 1.879, 3.885, 21.175], ["Si", 1.879, 6.472, 21.797], ["Co", 3.759, 7.764, 22.1], ["Si", 3.759, 0.862, 22.402], ["Si", 3.759, 3.45, 23.019]], "upper_crystal": {"fills_the_heights_above_A": 23.165, "vectors_A": [[3.7587, 0.0, 0.0], [1.8793, 8.1918, 0.0], [-1.8793, -3.018, 1.2195]], "atoms_A": [["Co", 3.759, 4.311, 13.562], ["Si", 3.759, 5.174, 15.696], ["Si", 3.759, 6.898, 19.964]]}}, "run_times": ["r²SCAN relaxation between two leads, in our DFT code (81 atoms): 12 s on one H200.", "r²SCAN transmission in our DFT code (121 atoms): 155 s on one H200.", "PBEsol transmission in our DFT code (121 atoms): 110 s on one H200.", "LAK transmission in our DFT code (121 atoms): 206 s on one H200."]}